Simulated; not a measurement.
{"formula": "RbFeSeS", "space_group": "C2/m", "property": "band gap", "method": {"name": "HSE06, without phonons or spin–orbit coupling", "program": "dft", "known_error": "In our tests on 44 magnetic insulators of 3d metals, HSE06 missed the measured gap, mostly an edge of absorption, by 0.7 eV on average, and was usually too wide."}, "notes": ["Whether the gap is direct is judged in the zone of the magnetic cell, which is twice as large as the crystal's primitive cell and folds its bands.", "HSE06 can open a false gap in a magnetic chalcogenide, pnictide or intermetallic compound of V, Cr, Fe, Co or Ni that is really a metal, or make a real gap far too wide: in one of our tests three times the measured one.", "The remaining notes are on the crystal's structure and ground state.", "r²SCAN+rVV10 can choose the wrong magnetic order, or give one to a crystal that really has none."], "structure": {"cell": {"a": 13.086, "b": 5.508, "c": 7.052, "beta": 120.5}, "sites": [["Rb", "4i", 0.1793, 0, 0.6625], ["Fe", "4g", 0, 0.2444, 0], ["Se", "4i", 0.4831, 0, 0.7189], ["S", "4i", 0.157, 0, 0.127]], "relaxed_in": "r²SCAN+rVV10", "starting_structure": "a calculated one from the Open Quantum Materials Database"}, "values": {"band_gap_eV": 2.16, "gap_type": "indirect", "least_direct_gap_eV": 2.26}, "ground_state": {"method": "r²SCAN+rVV10", "program": "dft", "energy_above_hull_meV_per_atom": 2, "band_gap_eV": 1.21, "magnetic_order": "antiferromagnetic"}, "notes_on_the_results": {"notes": ["The remaining notes are on the crystal's structure and ground state.", "The crystal's relaxation began in space group Immm with 8 atoms in the primitive cell, and didn't keep that symmetry."]}, "run_times": {"this_property": ["HSE06 single point with band energies (16 atoms, 25 k-points, bands at 7 k-points, spin-polarised): 73 s on 16 vCPUs (Intel Xeon)."]}}